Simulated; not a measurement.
{"formula": "Rb4CuSi2O7", "space_group": "P-1", "property": "altermagnetism and spin splitting", "method": {"name": "r²SCAN+U (U = 3 eV on Cu)", "program": "dft", "known_error": "Its classing of a given order agreed with a second analysis for all 137 antiferromagnets in our tests, so it is as sure as the calculated order and structure."}, "notes": ["The remaining notes are on the crystal's structure and ground state.", "In our tests on ten oxides and oxychlorides of divalent Cu, the gap in r²SCAN with a U missed measured ones by 0.4 eV on average, and was from 1.0 too narrow to 0.4 too wide.", "r²SCAN+U can choose the wrong magnetic order, or give one to a crystal that really has none."], "structure": {"cell": {"a": 6.283, "b": 7.119, "c": 7.154, "alpha": 114.49, "beta": 100.52, "gamma": 107.75}, "sites": [["Rb", "2i", 0.1809, 0.4211, 0.7792], ["Rb", "2i", 0.4345, 0.9564, 0.723], ["Cu", "1a", 0, 0, 0], ["Si", "2i", 0.2825, 0.4203, 0.2751], ["O", "1h", 0.5, 0.5, 0.5], ["O", "2i", 0.0251, 0.2605, 0.2676], ["O", "2i", 0.2952, 0.6419, 0.2626], ["O", "2i", 0.3136, 0.2299, 0.0641]], "relaxed_in": "r²SCAN+U (U = 3 eV on Cu)", "starting_structure": "a calculated one from the Materials Project"}, "values": {"is_altermagnet": false, "largest_spin_moment_within_a_sphere_μB": 0.63}, "ground_state": {"method": "r²SCAN+U", "program": "dft", "energy_above_hull_meV_per_atom": 0, "magnetic_order": "antiferromagnetic"}, "notes_on_the_results": {"notes": ["In the calculated order, spins are parallel out to 6.28 Å, and opposed in all of the Cu–Cu pairs at 7.12 Å and in none at 7.15 Å. The real crystal's pattern can be another.", "It isn't an altermagnet, since a translation takes one spin's atoms to the other's, which makes the two spins' bands the same at every k-point. None of the orders that were searched is one."]}}